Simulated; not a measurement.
{"material": "A free film of polar orthorhombic (Pca2₁) Hf0.5Zr0.5O2 with (101) faces, 6 layers of cations thick, at its crystal's own lattice, with 3 × (H2O taken up) on each face of the cell, with 1 × (H⁺ taken off on the polarisation's positive face and H⁺ added on its negative one) in the cell", "series": ["A free film of polar orthorhombic (Pca2₁) Hf0.5Zr0.5O2 with (101) faces, at its crystal's own lattice, with 3 × (H2O taken up) on each face of the cell, with 1 × (H⁺ taken off on the polarisation's positive face and H⁺ added on its negative one) in the cell. What changes is the thickness.", "A free film of a compound in the phase polar orthorhombic (Pca2₁) with (101) faces, 6 layers of cations thick, at its crystal's own lattice, with 3 × (H2O taken up) on each face of the cell, with 1 × (H⁺ taken off on the polarisation's positive face and H⁺ added on its negative one) in the cell. What changes is the compound."], "method": "Plane-wave PAW DFT in VASP 6.6.1, with static nuclei and a 600 eV cutoff, on a neutral periodic film of Zr6Hf6O30H12 with 14 Å of vacuum and a dipole correction. It was cut from the crystal's r²SCAN+rVV10 structure (indexed on a cell of 5.248, 5.039 and 5.061 Å at 90.0°, 90.2° and 90.0°), with a face of 5.039 × 7.304 Å at 90.0°. Hf and Zr fill alternate planes, which cross the film. Energies are on a 2×1 k-mesh that is shifted off Γ. Levels are on a 2×2 one with Γ, which can miss a band's edge, and so are HSE06's energies, as differences from r²SCAN+rVV10's. One-shot HSE06 is HSE06's energy and levels on r²SCAN+rVV10's orbitals, without self-consistency. There is no vibrational energy, substrate or electrode. The learned potential PET-MAD, with an electrostatic term of ours, relaxed 1601 arrangements of a face on 1 cut of the crystal, with the inside held, and then 48 whole films. It also relaxed 3 starts made from the forms that like films take at another thickness or strain, in a smaller cell or in a like compound, or from its own with Hf and Zr exchanged. With steps from PET-MAD, r²SCAN+rVV10 relaxed 3 structures, and this is the lowest that keeps the phase. The others ended +0.04 and +0.07 eV from it. No larger cell was searched, and no other phase unless this film or a like one fell into it. Every atom was free, with no symmetry. The other functionals' values are single points on that structure and on its crystal's. By our own marks, a film keeps its phase if at most a twentieth of its middle layers' bonds break, as few are new, and as vectors they lie within 0.35 Å of the crystal's on average. A bond that moves by over 1.2 Å counts as broken.", "known_errors": ["We have no measured energy for this sort of ending.", "The crystals' ionisation energies in HSE06, one-shot or self-consistent, against 9 from photoemission on oxides and GaN: 7% off on average (our mark is 10%), and 3 are too large in size; the changes between them are 71% off (mark 50%), and 24 of 27 go the right way. This missed our marks.", "A search with twice the effort, from another seed, found a lower form, by over 0.02 J/m², in 3 of 34 films with an ending or moved ions that keep their phase. The largest gain was 0.09 J/m², or 8% of their mean surface energy.", "The records give the forms so found, but a film with no such start may have missed as much.", "With hydrogen on the faces, the levels depend on which of several nearly tied arrangements is lowest. In 33 of our first 94 watered films with several forms, those within 0.1 eV of each other differed by over 0.5 eV in the vacuum's step, and by up to 1.9 eV, or 30% of an ionisation energy.", "In PBEsol, Quantum ESPRESSO's energies for each area differ from VASP's by 1.1% on average, in 82 of our bare films.", "On average over the 306 of our bare Hf0.5Zr0.5O2 films that had both, one-shot HSE06 differs from self-consistent HSE06 by 0.2% in the energy for each area, +0.05 eV (+0.6%) in the ionisation energy and +0.13 eV (+2.4%) in the gap."], "doubts": ["Some of these results are doubtful; see the notes after them."], "thickness_at_the_crystal's_density_nm": 1.09, "r²SCAN+rVV10_phase": "Of the 53 bonds that its middle has as cut, it has broken 0, and it has made 0 new. As vectors they lie 0.08 Å from the crystal's. The coordination there is 6.8. So it keeps its phase.", "energies": {"about": "The film's energy over that of its crystal and the gases, for the area of its two faces, so it's their mean. The cell takes up 6 H2O, as free molecules at 0 K.", "surface_energy_J_per_m2": {"r²SCAN+rVV10": -0.101, "r²SCAN": -0.149, "PBEsol": -0.175, "LDA": -0.446, "one-shot HSE06": -0.032, "HSE06": -0.038}, "the_compound's_usual_phase": "monoclinic (P2₁/c)", "the_film's_energy_over_that_phase's_crystal_and_the_gases_meV_per_cation": {"r²SCAN+rVV10": 0.1, "r²SCAN": -2.4, "PBEsol": -11.9, "LDA": -127.3, "one-shot HSE06": 54.0, "HSE06": 51.9}, "its_own_crystal's_part_of_that_meV_per_cation": {"r²SCAN+rVV10": 38.7, "r²SCAN": 54.6, "PBEsol": 55.2, "LDA": 43.3, "one-shot HSE06": 66.1, "HSE06": 66.5}, "coverage": "8.15 × (H2O taken up) per nm²", "energy_of_the_change_from_the_bare_film_eV": {"for": "the whole cell", "r²SCAN+rVV10": -10.315, "r²SCAN": -9.248, "PBEsol": -9.06, "LDA": -11.691, "one-shot HSE06": -7.985, "HSE06": -7.996, "methods_agree_on_the_sign": "yes"}}, "r²SCAN+rVV10_stress": {"about": "The film's stress beyond its crystal's, as the mean of its two faces. It's positive where a face would shrink, and x is along the cell's first axis.", "surface_stress_N_per_m": {"xx": -0.13, "yy": 0.2, "xy": -0.68}}, "r²SCAN+rVV10_polarisation": {"the_crystal's_bound_charge_by_formal_charges": "0.87 e on each face of the cell (38 μC/cm²), positive on the bottom", "opposite_charge_of_the_moved_ions_e": 1, "cations'_mean_shift_against_the_anions_along_x_y_and_the_normal_A": {"in_the_crystal": [0.0, -0.211, -0.197], "in_the_film's_middle": [-0.001, -0.213, -0.216]}, "about_that_shift": "The film's is the crystal's, plus the mean change in each middle cation's offset from the centre of the 8 anions that are its nearest in the unstrained crystal.", "that_shift_in_the_middle_along_the_crystal's_as_percent_of_it": 105}, "levels_eV": {"the_top's_vacuum_over_the_bottom's": {"r²SCAN+rVV10": -1.25, "r²SCAN": -1.26, "PBEsol": -1.13, "LDA": -1.07, "HSE06": -1.4}, "about_the_edges": "Against the vacuum beside each face. The film's own edges are its last filled and first empty levels, wherever in the film they lie. The crystal's edges are those of the bulk, placed by the mean potential at the middle layers' cations, so they leave out surface states and confinement.", "the_film's_own_edges": {"r²SCAN+rVV10": {"top": {"ionisation_energy": 5.6, "electron_affinity": 1.04}, "bottom": {"ionisation_energy": 6.86, "electron_affinity": 2.3}, "gap": 4.56}, "one-shot HSE06": {"top": {"ionisation_energy": 6.36, "electron_affinity": 0.79}, "bottom": {"ionisation_energy": 7.61, "electron_affinity": 2.05}, "gap": 5.57}, "HSE06": {"top": {"ionisation_energy": 6.25, "electron_affinity": 0.88}, "bottom": {"ionisation_energy": 7.65, "electron_affinity": 2.28}, "gap": 5.37}}, "the_crystal's_edges": {"r²SCAN+rVV10": {"top": {"ionisation_energy": 5.54, "electron_affinity": 1.04}, "bottom": {"ionisation_energy": 6.8, "electron_affinity": 2.3}, "gap": 4.5}, "one-shot HSE06": {"top": {"ionisation_energy": 6.29, "electron_affinity": 0.57}, "bottom": {"ionisation_energy": 7.55, "electron_affinity": 1.83}, "gap": 5.72}, "HSE06": {"top": {"ionisation_energy": 6.2, "electron_affinity": 0.57}, "bottom": {"ionisation_energy": 7.6, "electron_affinity": 1.97}, "gap": 5.63}}, "change_in_the_crystal's_ionisation_energy_from_the_bare_film_as_the_faces'_mean": {"r²SCAN+rVV10": -0.83, "one-shot HSE06": -0.83, "HSE06": -0.83, "methods_agree_on_the_sign": "yes"}}, "r²SCAN+rVV10_structure": {"about": "Coordinations are Hoppe's effective ones, with their weighted bond lengths. An anion's charge is Bader's, with its hydrogens'. A face's anions are those down to 1.2 Å under its outer layer of cations.", "space_group_within_0.05_A": "P1", "its_cut_leaves_two_like_faces": false, "the_crystal": {"coordination": 6.8, "bond_A": 2.139, "bader_charge_e": 2.67, "anions": ["4 O on 3 cations at 2.11 Å, -1.33 e", "4 O on 4 cations at 2.18 Å, -1.34 e"]}, "layers_of_cations_from_the_top": {"coordination": [6.5, 6.9, 6.8, 6.8, 7.1, 6.1], "bond_A": [2.141, 2.144, 2.139, 2.138, 2.162, 2.1], "bader_charge_e": [2.67, 2.68, 2.67, 2.67, 2.68, 2.67]}, "spacings_between_them_A": [1.79, 1.816, 1.812, 1.87, 1.695], "their_changes_from_the_crystal's_percent": [-1.6, -0.1, -0.3, 2.9, -6.8], "each_face's_anions_and_any_foreign_ones_inside": {"top": ["3 O on 3 cations at 2.13 Å, -1.32 e", "1 OH on 1 cation at 2.20 Å, -0.70 e", "2 OH on 2 cations at 2.20 Å, -0.71 e", "2 OH2 on 1 cation at 2.35 Å, -0.00 e"], "bottom": ["2 O on 3 cations at 2.09 Å, -1.32 e", "2 OH on 1 cation at 2.00 Å, -0.67 e", "2 OH on 2 cations at 2.20 Å, -0.69 e", "1 OH on 3 cations at 2.25 Å, -0.67 e"]}, "cell_A": [[5.039, 0.0, 0.0], [0.0, 7.304, 0.0], [0.0, 0.0, 28.1]], "fractional_positions": {"H": "0.8791 0.8119 0.7518; 0.8302 0.2832 0.7462; 0.7782 0.0732 0.7340; 0.3911 0.6117 0.7337; 0.2573 0.8004 0.7269; 0.1073 0.4958 0.6885; 0.1016 0.0575 0.6869; 0.6534 0.7985 0.3088; 0.8098 0.4168 0.3049; 0.7640 0.1050 0.2962; 0.3081 0.7204 0.2540; 0.2750 0.0916 0.2482", "O": "0.6989 0.1991 0.7339; 0.4349 0.7401 0.7317; 0.9393 0.8698 0.7229; 0.9171 0.4957 0.6941; 0.0830 0.1338 0.6589; 0.4679 0.5117 0.6577; 0.5638 0.0021 0.6575; 0.0578 0.7542 0.6262; 0.9183 0.3724 0.5960; 0.4435 0.2550 0.5948; 0.5282 0.7651 0.5933; 0.9316 0.0134 0.5608; 0.5451 0.5085 0.5322; 0.0743 0.6336 0.5296; 0.4633 0.0256 0.5295; 0.0798 0.2758 0.4986; 0.4599 0.7673 0.4687; 0.9249 0.8919 0.4652; 0.5484 0.2819 0.4630; 0.9440 0.5283 0.4275; 0.0666 0.1658 0.4052; 0.5248 0.0228 0.4022; 0.4675 0.5457 0.4018; 0.0664 0.7995 0.3660; 0.4004 0.2979 0.3392; 0.5388 0.7954 0.3362; 0.8563 0.4802 0.3339; 0.8649 0.1225 0.3250; 0.3299 0.0025 0.2714; 0.2864 0.5994 0.2676", "Hf": "0.7196 0.7430 0.6639; 0.2719 0.9910 0.6000; 0.7325 0.2500 0.5340; 0.2715 0.5059 0.4696; 0.7354 0.7654 0.4069; 0.2495 0.0364 0.3417", "Zr": "0.7066 0.2724 0.6537; 0.2649 0.5242 0.5903; 0.7334 0.7838 0.5270; 0.2657 0.0442 0.4625; 0.7187 0.2943 0.3920; 0.2564 0.5605 0.3366"}}, "notes_on_the_results": {"doubts": ["The bare film that its change counts from is only metastable, 0.07 J/m² over one that has left the phase, in r²SCAN+rVV10."]}, "run_times": ["a crystal's r²SCAN+rVV10 relaxation in VASP, with steps from PET-MAD, 2 runs (12 atoms): 255 to 281 s each on 16 vCPUs (AMD EPYC, Intel Xeon).", "a search of the faces with the learned potential PET-MAD, 5 runs (36 to 54 atoms): 165 to 1,266 s each on 16 vCPUs (AMD EPYC, Intel Xeon).", "a film's r²SCAN+rVV10 relaxation in VASP, with steps from PET-MAD, 6 runs (36 to 54 atoms): 453 to 961 s each on 16 vCPUs (AMD EPYC, Intel Xeon).", "relaxations with the learned potential PET-MAD, 5 runs (36 to 54 atoms): 36 to 76 s each on 8 vCPUs (AMD EPYC, Intel Xeon).", "a film's single points in VASP, in r²SCAN+rVV10, r²SCAN, PBEsol and the LDA, with Bader's charges by critic2, 2 runs (36 to 54 atoms): 392 to 631 s each on 16 vCPUs (AMD EPYC).", "a film's one-shot HSE06 single point in VASP, after one in r²SCAN+rVV10, 2 runs (36 to 54 atoms): 466 to 577 s each on 16 vCPUs (AMD EPYC).", "a film's HSE06 single point in VASP, after one in r²SCAN+rVV10, 2 runs (36 to 54 atoms): 2,157 to 6,842 s each on 32 vCPUs (Intel Xeon).", "a crystal's single points in VASP, in r²SCAN+rVV10, r²SCAN, PBEsol and the LDA, with Bader's charges by critic2 (12 atoms): 143 s on 8 vCPUs (Intel Xeon).", "a crystal's one-shot HSE06 single point in VASP, after one in r²SCAN+rVV10, 3 runs (12 atoms): 174 to 288 s each on 8 vCPUs (AMD EPYC).", "a crystal's HSE06 single point in VASP, after one in r²SCAN+rVV10, 3 runs (12 atoms): 929 to 1,161 s each on 32 vCPUs (AMD EPYC).", "a crystal's single points in VASP, in r²SCAN+rVV10, r²SCAN, PBEsol and the LDA, with Bader's charges by critic2, 2 runs (12 atoms): 169 to 322 s each on 16 vCPUs (AMD EPYC).", "a molecule's r²SCAN+rVV10 relaxation in VASP, and its single points in the other functionals (3 atoms): 457 s on 16 vCPUs (AMD EPYC)."]}